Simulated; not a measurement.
{"formula": "CeThS4", "space_group": "P4/mmm", "property": "spin–orbit splittings at the band edges", "method": {"name": "r²SCAN with spin–orbit coupling", "program": "dft", "known_error": "In our tests on 11 semiconductors with no atom heavier than tellurium, r²SCAN's split-off energies were typically 5% under the measured ones (in Carrier and Wei, arXiv:cond-mat/0403409), while its gaps are usually too narrow, and its spin splittings have had only one test against measurement (Sakano et al., arXiv:1205.3005)."}, "notes": ["The bands, and so the gap, were made self-consistent with spin–orbit coupling, with no atom moved.", "The crystal has an inversion, which with time reversal keeps every level twofold, so no band's spins are split.", "The remaining notes are on the crystal's structure and ground state.", "r²SCAN leaves the 4f electron of trivalent Ce at the Fermi level, which can make an insulator a metal. A partly filled 4f shell has several states in r²SCAN, and a calculation can end in one that is up to 0.1 eV per atom above the lowest."], "caution": "The crystal's structure or ground state is in some doubt; see the notes after the results.", "values": {"r²SCAN_gap_without_the_coupling_eV": 0.89, "r²SCAN_gap_with_the_coupling_eV": 0.8, "valence_top_at": "X", "conduction_bottom_at": "A", "valence_spin_splitting_meV": 0, "valence_spin_splitting_coefficient_α_eV_Å": 0, "conduction_spin_splitting_meV": 0, "conduction_spin_splitting_coefficient_α_eV_Å": 0}, "structure": {"cell": {"a": 4.685, "c": 6.619}, "sites": [["Ce", "1a", 0, 0, 0], ["Th", "1d", 0.5, 0.5, 0.5], ["S", "4i", 0, 0.5, 0.247]], "relaxed_in": "r²SCAN", "starting_structure": "a calculated one from the Alexandria database"}, "ground_state": {"method": "r²SCAN", "program": "dft", "energy_above_hull_meV_per_atom": 28, "magnetic_order": "none"}, "notes_on_the_results": {"notes": ["Without the coupling, neither edge is a threefold level that lies clear of the other bands, so no split-off energy is given.", "The remaining notes are on the crystal's structure and ground state.", "At its size, the gap in r²SCAN is typically 20 to 40% too narrow, by our tests, and can be under half the real one.", "Its Ce comes out tetravalent, with no moment, which is doubtful in a compound without N, O, F or Cl: in our tests Ce was trivalent in all 30 such compounds that had a gap and a measured structure, though most of their formulas ask for that. So the real crystal, if it exists, may have moments on Ce, and then a narrower gap or none, whatever the method's usual error."]}, "run_times": {"this_property": ["r²SCAN+SOC single point with band energies (6 atoms, 96 k-points, with a search for the band edges over many further k-points): 7 s on 16 vCPUs (AMD EPYC)."]}}